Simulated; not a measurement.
{"formula": "La2Y6Sc", "space_group": "P-6m2", "property": "magnetic moments under pressure", "method": {"name": "r²SCAN, from cells of slightly less and more volume with the shape and atoms relaxed, at 0 K", "program": "dft", "known_error": "In our tests of r²SCAN on three strongly magnetic metals, the net moment's fall with pressure was within 12% of the measured one in two of them, but three times too small in YFe₂, and in 29 crystals whose d ln m/d ln V was 1 or more, another meta-GGA found no magnetic order in half, and typically differed by a factor of two in the rest."}, "notes": ["The remaining notes are on the crystal's structure and ground state.", "r²SCAN can give a metal moments that are too large, or that the real one lacks, and can choose the wrong order."], "caution": "Some of these results are doubtful; see the notes after them.", "values": {"log_moment_slope_with_log_volume": null, "hydrostatic_bulk_modulus_GPa": 34.5}, "structure": {"cell": {"a": 3.626, "c": 26.763}, "sites": [["La", "2g", 0, 0, 0.3264], ["Y", "2g", 0, 0, 0.1011], ["Y", "2h", "1/3", "2/3", 0.2087], ["Y", "2h", "1/3", "2/3", 0.4366], ["Sc", "1c", "1/3", "2/3", 0]], "relaxed_in": "r²SCAN", "starting_structure": "a calculated one from the Alexandria database"}, "ground_state": {"method": "r²SCAN", "program": "dft", "energy_above_hull_meV_per_atom": 86, "magnetic_order": "ferrimagnetic", "kind_of_order_is_decided_in_this_method": false}, "notes_on_the_results": {"notes": ["With 2% less and more volume (steps of 0.02 in ln V), and the shape and atoms relaxed, in the same magnetic order, the pressure changes by +0.72 and −0.66 GPa, which is a bulk modulus of 34.5 GPa. Each 1% of volume changes a by 0.33% and c by 0.34%.", "The integral of the spin density's size, which is 0.58 μB per atom, changes by −2.10% when squeezed and by −4.30% when stretched. Those make no single slope, as where the spin state changes. The squeezed side alone gives a d ln m/d ln V of 1.05 and the stretched side −2.15, and neither counts as a result.", "Its elastic constants didn't settle whether the structure is mechanically stable, and these results are for it with its symmetry kept.", "The remaining notes are on the crystal's structure and ground state.", "The magnetic order is undecided, since the lowest states are too close to rank with confidence."]}, "run_times": {"this_property": ["r²SCAN relaxation in a fixed cell, 7 runs (9 atoms, 392 k-points, spin-polarised): from 63 s (3 steps) to 2.4 min (4 steps) on 16 vCPUs (AMD EPYC), summing to 10 min."]}}